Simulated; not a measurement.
{"material": "amorphous B₂Ca₂O₅ on monolayer WSe₂", "family": "amorphous insulators on monolayer channels", "design": {"channel": "WSe2", "host": "B", "guest": "Ca", "share": 0.5, "nitrogen": 0}, "what": "one periodic stack of amorphous B₂Ca₂O₅ and monolayer WSe₂, with two interfaces", "formula": "Ca32W12B32H8O84Se24", "method": "A stack is periodic, with one perfect trigonal prismatic sheet of 12 formula units between the two faces of a film of the insulator. The film was melted and quenched alone by the learned potential PET-MAD, with every mass set to 25 u, and four hydrogens on each face, which extra anions balance (two H₂O in an oxide). Restraints kept it within 21 Å, the anions apart, and each hydrogen on an anion near its face. That potential, with D3's dispersion, laid the sheet on the film and set the stack's height. Then r²SCAN+rVV10 relaxed its atoms for up to about eight steps at Γ, and r²SCAN at one other k-point lined up the sheet and the film's middle by the potentials at their atoms. The insulator's edges are medians over 6 cells of the glass alone, which PET-MAD quenched and r²SCAN relaxed. They are from PBE0 with 1/ε∞ of exact exchange, in one snapshot of PET-MAD's zero-point and 300 K vibrations. The sheet is cut from the 2H crystal, as r²SCAN+rVV10 relaxes that. Its edges are the free sheet's in HSE06, each moved as spin–orbit coupling moves r²SCAN's. The code is our DFT code, but for the crystal, the spin–orbit shifts and the glass's ε∞, which are VASP's.", "check_against_measurements": {"summary": "This method failed its check, against 20 barriers for holes by photoemission on MoS₂ and WS₂ of one or more layers. A change of insulator was 1.31 eV off (root mean square), where 0.5 was allowed and predicting no change gives 1.28. The values were 1.0 eV off, and the worst, one each of TiO₂ and ZnO, 2.5 eV. Three changes of channel on silica were 0.95 eV off, against 0.57. Six conduction edges by internal photoemission were from 0.4 eV too low to 1.4 eV too high. These figures are from before hydrogen was tethered to the anions in the melt. The channel's gap, which the barrier for electrons subtracts, is unchecked, as are the density, the permittivity and the bonds.", "properties": {}}, "caveats": ["The barriers rest on the dipoles of the film's faces, which the potential and the assumed amount of hydrogen set, and the standard errors leave that out. The potential feels no long-range field, and nothing keeps a film unpolarised. So a stack's barriers are for the film's middle, between faces whose own can differ by 2 eV. An insulator that is grown on a sheet may meet it quite differently, and its screening of the sheet's gap isn't included.", "A stack has a gap if r²SCAN gives it over 0.3 eV at its one k-point. The others are averaged in, and the mean is unsound if they are the majority.", "By our own rule, a cell is partly crystallised if its cations' strongest Bragg peak is over half a perfect crystal's. Glassy ones have 0.15 to 0.4 of it, and some lie between.", "The hybrid's gaps of these glasses can miss those of real films by about 2 eV either way. Silica's is 9.9 eV against a measured 8.9 (Afanas'ev and Stesmans, 2000).", "The quick quench leaves defects in some films, such as molecules of water, or silicon with under four anions."], "this_stack": {"electron_barrier_ev": 2.805, "hole_barrier_ev": 2.677, "r2scan_gap_at_one_k_point_ev": 1.954}, "mean_of_all_stacks": {"electron_barrier_ev": 2.714, "hole_barrier_ev": 2.768, "percent_with_a_gap": 100.0}, "partly_crystallised": false, "strongest_bragg_peak_of_the_cations": 0.178, "closest_pair_across_without_hydrogen": {"atoms": "Se–O", "angstrom": 3.08}, "hydrogens_on_no_anion": 0, "oxygens_with_two_or_more_hydrogens": 1, "quench_ps": 15.3, "structure_from_learned_potential": {"lattice_angstrom": [[11.424, 0.0, 0.0], [-5.712, 9.894, 0.0], [0.0, 0.0, 26.815]], "sites_fractional": [["W", 0.161, 0.6659, 0.0583], ["Se", 0.8276, 0.3328, 0.9954], ["Se", 0.8268, 0.3327, 0.1183], ["W", 0.3281, 0.0004, 0.058], ["Se", 0.9957, 0.6676, 0.9962], ["Se", 0.9936, 0.6658, 0.1199], ["W", 0.1614, 0.1667, 0.0577], ["Se", 0.8276, 0.8339, 0.9967], ["Se", 0.8274, 0.833, 0.1202], ["W", 0.3278, 0.4998, 0.0575], ["Se", 0.994, 0.1654, 0.9957], ["Se", 0.995, 0.1672, 0.1198], ["W", 0.4951, 0.834, 0.0581], ["Se", 0.1613, 0.5004, 0.9957], ["Se", 0.1606, 0.4988, 0.1197], ["W", 0.4939, 0.3325, 0.0571], ["Se", 0.1606, 0.9988, 0.9959], ["Se", 0.1612, 0.0004, 0.12], ["W", 0.661, 0.6668, 0.0579], ["Se", 0.3272, 0.3332, 0.9952], ["Se", 0.3283, 0.3335, 0.1195], ["W", 0.827, 0.0002, 0.0583], ["Se", 0.4949, 0.6675, 0.9957], ["Se", 0.4946, 0.6666, 0.1195], ["W", 0.6596, 0.1653, 0.0574], ["Se", 0.3276, 0.8327, 0.9966], ["Se", 0.3277, 0.8335, 0.1202], ["W", 0.8277, 0.5002, 0.0574], ["Se", 0.4934, 0.1652, 0.9951], ["Se", 0.4946, 0.1674, 0.1198], ["W", 0.9943, 0.8332, 0.0582], ["Se", 0.6614, 0.5008, 0.9952], ["Se", 0.6607, 0.4991, 0.1194], ["W", 0.9948, 0.3329, 0.0574], ["Se", 0.661, 0.9993, 0.9957], ["Se", 0.6608, 0.0008, 0.1203], ["O", 0.9018, 0.7324, 0.7998], ["Ca", 0.2725, 0.4583, 0.7394], ["O", 0.4646, 0.4275, 0.7485], ["O", 0.182, 0.7261, 0.4837], ["Ca", 0.3871, 0.2641, 0.4003], ["O", 0.8247, 0.8002, 0.6318], ["O", 0.8041, 0.6623, 0.4224], ["O", 0.8938, 0.6338, 0.632], ["O", 0.5162, 0.6307, 0.5806], ["B", 0.9544, 0.3688, 0.4722], ["B", 0.2841, 0.4779, 0.8588], ["O", 0.1315, 0.1238, 0.6552], ["Ca", 0.2133, 0.5618, 0.5169], ["O", 0.1638, 0.5785, 0.2572], ["B", 0.7615, 0.5324, 0.4135], ["B", 0.0194, 0.9613, 0.2774], ["B", 0.5003, 0.7723, 0.3799], ["O", 0.6657, 0.9879, 0.7483], ["Ca", 0.5321, 0.7217, 0.8345], ["Ca", 0.2596, 0.864, 0.4129], ["O", 0.7325, 0.7147, 0.2904], ["O", 0.5947, 0.2092, 0.6075], ["Ca", 0.0999, 0.24, 0.3056], ["B", 0.4762, 0.7163, 0.5671], ["O", 0.9617, 0.8097, 0.903], ["O", 0.5769, 0.2186, 0.2919], ["Ca", 0.9221, 0.8497, 0.4696], ["O", 0.2603, 0.4702, 0.3077], ["O", 0.5898, 0.2098, 0.5199], ["O", 0.9883, 0.073, 0.4473], ["O", 0.3689, 0.308, 0.4836], ["O", 0.8577, 0.5934, 0.2929], ["O", 0.9597, 0.3236, 0.3324], ["Ca", 0.4022, 0.084, 0.6519], ["Ca", 0.9003, 0.5253, 0.5599], ["B", 0.2538, 0.029, 0.3113], ["Ca", 0.6837, 0.5932, 0.7675], ["O", 0.1433, 0.87, 0.6724], ["O", 0.34, 0.8449, 0.8754], ["B", 0.3065, 0.3823, 0.4928], ["O", 0.5713, 0.0959, 0.7034], ["O", 0.6403, 0.9504, 0.6594], ["O", 0.9861, 0.7291, 0.5201], ["O", 0.1572, 0.2196, 0.3857], ["B", 0.3416, 0.7311, 0.7404], ["O", 0.3516, 0.7011, 0.5806], ["O", 0.3308, 0.4905, 0.4609], ["O", 0.739, 0.1732, 0.3664], ["B", 0.4811, 0.9336, 0.8701], ["O", 0.6361, 0.766, 0.7572], ["O", 0.0942, 0.4663, 0.7136], ["O", 0.5378, 0.8611, 0.2827], ["B", 0.9886, 0.7276, 0.7692], ["O", 0.2914, 0.1515, 0.5904], ["O", 0.083, 0.6336, 0.3765], ["O", 0.5045, 0.3798, 0.315], ["B", 0.1591, 0.9206, 0.7177], ["Ca", 0.7421, 0.9101, 0.3085], ["Ca", 0.3191, 0.2338, 0.7946], ["Ca", 0.2467, 0.5408, 0.3867], ["B", 0.0323, 0.1415, 0.4039], ["B", 0.6153, 0.2805, 0.5637], ["O", 0.3512, 0.552, 0.2306], ["O", 0.5538, 0.8303, 0.5382], ["O", 0.4113, 0.4887, 0.6713], ["B", 0.439, 0.125, 0.8423], ["O", 0.8501, 0.9495, 0.7298], ["O", 0.0366, 0.4619, 0.4341], ["Ca", 0.8872, 0.0261, 0.6531], ["O", 0.9083, 0.4053, 0.628], ["Ca", 0.9902, 0.1876, 0.5314], ["O", 0.6245, 0.5847, 0.8517], ["O", 0.6995, 0.7984, 0.4812], ["O", 0.3783, 0.9281, 0.5847], ["Ca", 0.6597, 0.1901, 0.7807], ["B", 0.2504, 0.535, 0.2662], ["O", 0.3515, 0.6767, 0.78], ["B", 0.6225, 0.0107, 0.7012], ["B", 0.68, 0.8725, 0.5157], ["O", 0.154, 0.9173, 0.4767], ["Ca", 0.5101, 0.0125, 0.3388], ["O", 0.9167, 0.1177, 0.3708], ["O", 0.1587, 0.0475, 0.2854], ["O", 0.2516, 0.381, 0.829], ["O", 0.4775, 0.321, 0.6715], ["Ca", 0.7651, 0.029, 0.4362], ["B", 0.9692, 0.3647, 0.7109], ["O", 0.1167, 0.8442, 0.7615], ["O", 0.3072, 0.0747, 0.8532], ["B", 0.1811, 0.1464, 0.7035], ["B", 0.2975, 0.7926, 0.5852], ["B", 0.8714, 0.2134, 0.3573], ["B", 0.811, 0.6814, 0.6493], ["B", 0.8437, 0.7029, 0.2874], ["Ca", 0.5715, 0.5929, 0.4458], ["O", 0.8669, 0.1852, 0.5986], ["O", 0.046, 0.6301, 0.8635], ["O", 0.2301, 0.0629, 0.7241], ["O", 0.8505, 0.4787, 0.4043], ["B", 0.8712, 0.48, 0.7628], ["B", 0.7259, 0.9006, 0.7462], ["B", 0.9, 0.2831, 0.6328], ["O", 0.3291, 0.5827, 0.8848], ["O", 0.7702, 0.0041, 0.5233], ["O", 0.5098, 0.2385, 0.8146], ["Ca", 0.0914, 0.6379, 0.6683], ["O", 0.7772, 0.4522, 0.7966], ["O", 0.2466, 0.913, 0.3252], ["O", 0.6621, 0.4171, 0.568], ["Ca", 0.0907, 0.7023, 0.2971], ["O", 0.9168, 0.3864, 0.2353], ["B", 0.1638, 0.114, 0.6042], ["Ca", 0.0378, 0.8407, 0.5969], ["O", 0.9258, 0.25, 0.6814], ["Ca", 0.3548, 0.1002, 0.5091], ["O", 0.4931, 0.6476, 0.3757], ["O", 0.517, 0.0624, 0.853], ["Ca", 0.426, 0.4007, 0.5932], ["O", 0.9659, 0.6085, 0.7445], ["O", 0.6214, 0.8913, 0.3794], ["O", 0.3624, 0.1502, 0.3256], ["O", 0.71, 0.6001, 0.6823], ["Ca", 0.5918, 0.7145, 0.6648], ["B", 0.4542, 0.4111, 0.6974], ["O", 0.3245, 0.7662, 0.698], ["O", 0.3832, 0.7767, 0.3847], ["O", 0.628, 0.4318, 0.4166], ["O", 0.1608, 0.7201, 0.5906], ["O", 0.975, 0.8243, 0.2787], ["O", 0.4373, 0.0943, 0.4222], ["Ca", 0.6285, 0.0431, 0.58], ["B", 0.11, 0.7869, 0.4954], ["O", 0.1813, 0.2376, 0.733], ["Ca", 0.7052, 0.3978, 0.6557], ["O", 0.051, 0.0507, 0.5755], ["O", 0.2303, 0.3643, 0.5352], ["Ca", 0.7914, 0.3762, 0.3077], ["O", 0.9921, 0.4111, 0.5196], ["O", 0.8628, 0.3676, 0.7373], ["Ca", 0.6569, 0.2511, 0.439], ["Ca", 0.838, 0.5991, 0.8699], ["O", 0.9471, 0.0228, 0.2725], ["Ca", 0.1439, 0.8584, 0.8565], ["B", 0.9916, 0.5324, 0.4041], ["O", 0.5709, 0.8957, 0.8773], ["B", 0.4887, 0.257, 0.3066], ["Ca", 0.5065, 0.5677, 0.2981], ["O", 0.8545, 0.2449, 0.4613], ["H", 0.0133, 0.4584, 0.24], ["H", 0.3423, 0.5885, 0.1994], ["H", 0.8937, 0.3893, 0.2008], ["H", 0.4943, 0.831, 0.2509], ["H", 0.3224, 0.7553, 0.8844], ["H", 0.9249, 0.869, 0.9018], ["H", 0.0942, 0.5816, 0.8636], ["H", 0.5567, 0.4939, 0.8604]]}, "structure_after_r2scan": {"lattice_angstrom": [[11.424, 0.0, 0.0], [-5.712, 9.894, 0.0], [0.0, 0.0, 26.815]], "sites_fractional": [["W", 0.2018, 0.717, 0.0697], ["Se", 0.8685, 0.3843, 0.0071], ["Se", 0.8678, 0.3842, 0.1305], ["W", 0.3682, 0.0512, 0.0696], ["Se", 0.0369, 0.7188, 0.0072], ["Se", 0.0355, 0.7175, 0.1322], ["W", 0.2018, 0.2171, 0.0694], ["Se", 0.869, 0.8855, 0.0077], ["Se", 0.8683, 0.884, 0.1321], ["W", 0.3686, 0.5512, 0.0692], ["Se", 0.0349, 0.2169, 0.0072], ["Se", 0.0358, 0.218, 0.132], ["W", 0.5361, 0.8849, 0.0695], ["Se", 0.202, 0.5513, 0.0068], ["Se", 0.2019, 0.5503, 0.1317], ["W", 0.5354, 0.384, 0.0691], ["Se", 0.2011, 0.05, 0.007], ["Se", 0.2018, 0.0509, 0.132], ["W", 0.7021, 0.7181, 0.0693], ["Se", 0.3682, 0.3841, 0.0069], ["Se", 0.3691, 0.3844, 0.1315], ["W", 0.8681, 0.0512, 0.07], ["Se", 0.5354, 0.7183, 0.0069], ["Se", 0.5357, 0.718, 0.1314], ["W", 0.7004, 0.2162, 0.0692], ["Se", 0.3689, 0.8844, 0.0076], ["Se", 0.3689, 0.8844, 0.1319], ["W", 0.8695, 0.5525, 0.0692], ["Se", 0.5344, 0.2166, 0.0068], ["Se", 0.5349, 0.2178, 0.1318], ["W", 0.0353, 0.8841, 0.0697], ["Se", 0.7026, 0.5517, 0.0068], ["Se", 0.7019, 0.551, 0.1314], ["W", 0.0361, 0.3844, 0.0692], ["Se", 0.7021, 0.0505, 0.0069], ["Se", 0.7016, 0.0512, 0.1322], ["O", 0.8852, 0.718, 0.7997], ["Ca", 0.262, 0.4491, 0.7371], ["O", 0.4499, 0.4123, 0.745], ["O", 0.194, 0.7337, 0.4815], ["Ca", 0.3762, 0.256, 0.3928], ["O", 0.8131, 0.7822, 0.6294], ["O", 0.7856, 0.6556, 0.4193], ["O", 0.8827, 0.6169, 0.6292], ["O", 0.5064, 0.6083, 0.5735], ["B", 0.9405, 0.3627, 0.4686], ["B", 0.2884, 0.4681, 0.8556], ["O", 0.1208, 0.1141, 0.6496], ["Ca", 0.1951, 0.5527, 0.5156], ["O", 0.1719, 0.5673, 0.2681], ["B", 0.7418, 0.5247, 0.4117], ["B", 0.0094, 0.9491, 0.2708], ["B", 0.4815, 0.7522, 0.3725], ["O", 0.6565, 0.9691, 0.7442], ["Ca", 0.536, 0.7251, 0.8332], ["Ca", 0.2553, 0.8598, 0.4072], ["O", 0.7288, 0.6951, 0.2849], ["O", 0.5741, 0.1927, 0.6027], ["Ca", 0.0726, 0.2216, 0.2994], ["B", 0.4659, 0.6965, 0.5646], ["O", 0.9531, 0.7886, 0.9072], ["O", 0.5652, 0.1856, 0.2829], ["Ca", 0.9106, 0.837, 0.4676], ["O", 0.2605, 0.433, 0.303], ["O", 0.5677, 0.1949, 0.5147], ["O", 0.9713, 0.0562, 0.4423], ["O", 0.3521, 0.3044, 0.4762], ["O", 0.862, 0.5809, 0.2812], ["O", 0.9661, 0.3339, 0.3448], ["Ca", 0.3871, 0.0672, 0.6503], ["Ca", 0.8874, 0.5091, 0.5578], ["B", 0.2523, 0.0355, 0.3013], ["Ca", 0.6666, 0.5708, 0.7668], ["O", 0.1235, 0.8547, 0.6695], ["O", 0.3305, 0.8369, 0.8793], ["B", 0.2855, 0.3735, 0.4877], ["O", 0.5677, 0.0777, 0.6956], ["O", 0.6321, 0.9245, 0.6561], ["O", 0.9848, 0.7155, 0.5156], ["O", 0.141, 0.1946, 0.379], ["B", 0.3282, 0.7236, 0.7427], ["O", 0.3422, 0.6782, 0.581], ["O", 0.303, 0.4808, 0.4566], ["O", 0.7306, 0.1699, 0.3622], ["B", 0.471, 0.9256, 0.8706], ["O", 0.6304, 0.7497, 0.7541], ["O", 0.0798, 0.4527, 0.7122], ["O", 0.5658, 0.8997, 0.2694], ["B", 0.9707, 0.7135, 0.7683], ["O", 0.2746, 0.1321, 0.5844], ["O", 0.0643, 0.6361, 0.3743], ["O", 0.5538, 0.3715, 0.3182], ["B", 0.1385, 0.9059, 0.7148], ["Ca", 0.7333, 0.8903, 0.3046], ["Ca", 0.2997, 0.2167, 0.79], ["Ca", 0.214, 0.5169, 0.3787], ["B", 0.0169, 0.1228, 0.3984], ["B", 0.598, 0.2651, 0.559], ["O", 0.3847, 0.5867, 0.2417], ["O", 0.5433, 0.8164, 0.5389], ["O", 0.3985, 0.4763, 0.668], ["B", 0.4184, 0.0969, 0.8299], ["O", 0.8453, 0.9359, 0.7269], ["O", 0.0194, 0.4718, 0.4352], ["Ca", 0.8769, 0.0087, 0.6496], ["O", 0.8913, 0.386, 0.6263], ["Ca", 0.9715, 0.176, 0.5278], ["O", 0.62, 0.5813, 0.852], ["O", 0.6866, 0.7927, 0.4779], ["O", 0.3675, 0.9034, 0.5911], ["Ca", 0.6499, 0.1638, 0.7746], ["B", 0.2647, 0.5284, 0.2708], ["O", 0.3467, 0.6675, 0.7802], ["B", 0.6149, 0.9897, 0.6964], ["B", 0.6653, 0.8654, 0.5126], ["O", 0.1425, 0.9081, 0.4706], ["Ca", 0.507, 0.9974, 0.33], ["O", 0.9019, 0.1062, 0.366], ["O", 0.1472, 0.0407, 0.2772], ["O", 0.2397, 0.372, 0.8244], ["O", 0.4605, 0.3058, 0.6673], ["Ca", 0.7485, 0.0138, 0.4312], ["B", 0.9548, 0.3501, 0.7094], ["O", 0.0967, 0.8306, 0.7589], ["O", 0.2945, 0.0613, 0.8479], ["B", 0.1661, 0.1347, 0.6986], ["B", 0.2872, 0.7692, 0.5875], ["B", 0.866, 0.2131, 0.3596], ["B", 0.8003, 0.6639, 0.6472], ["B", 0.8425, 0.6881, 0.2793], ["Ca", 0.55, 0.5815, 0.4463], ["O", 0.8527, 0.1663, 0.5977], ["O", 0.0363, 0.6196, 0.8594], ["O", 0.2092, 0.048, 0.7207], ["O", 0.8302, 0.4726, 0.3986], ["B", 0.8552, 0.4633, 0.7626], ["B", 0.7201, 0.8837, 0.7427], ["B", 0.8853, 0.2649, 0.6317], ["O", 0.3473, 0.5692, 0.8835], ["O", 0.7487, 0.9999, 0.5175], ["O", 0.4751, 0.1854, 0.7917], ["Ca", 0.0755, 0.6242, 0.6686], ["O", 0.7629, 0.4341, 0.7975], ["O", 0.2553, 0.9256, 0.3172], ["O", 0.6521, 0.4028, 0.5638], ["Ca", 0.0948, 0.7033, 0.2933], ["O", 0.9388, 0.3393, 0.2479], ["B", 0.1474, 0.0963, 0.5988], ["Ca", 0.027, 0.8226, 0.5933], ["O", 0.9122, 0.2345, 0.6805], ["Ca", 0.3367, 0.0992, 0.5009], ["O", 0.4794, 0.6295, 0.3708], ["O", 0.5029, 0.0474, 0.8476], ["Ca", 0.4028, 0.382, 0.5903], ["O", 0.9472, 0.593, 0.7441], ["O", 0.6022, 0.8733, 0.3736], ["O", 0.3549, 0.1674, 0.3102], ["O", 0.7004, 0.5829, 0.6808], ["Ca", 0.5844, 0.6958, 0.6609], ["B", 0.4396, 0.3965, 0.6939], ["O", 0.3025, 0.7613, 0.7024], ["O", 0.3624, 0.7548, 0.3722], ["O", 0.6103, 0.4249, 0.4196], ["O", 0.149, 0.6947, 0.5895], ["O", 0.9712, 0.8135, 0.2724], ["O", 0.4221, 0.0911, 0.4155], ["Ca", 0.6115, 0.0254, 0.5807], ["B", 0.1091, 0.7816, 0.4909], ["O", 0.1681, 0.2282, 0.7274], ["Ca", 0.6885, 0.3791, 0.6519], ["O", 0.033, 0.0307, 0.5708], ["O", 0.2128, 0.3509, 0.5314], ["Ca", 0.7733, 0.3648, 0.3077], ["O", 0.9743, 0.3924, 0.5173], ["O", 0.8481, 0.3528, 0.7361], ["Ca", 0.6424, 0.2427, 0.435], ["Ca", 0.8273, 0.5862, 0.8689], ["O", 0.9312, 0.0042, 0.2665], ["Ca", 0.1317, 0.8465, 0.8571], ["B", 0.9727, 0.5324, 0.4013], ["O", 0.5629, 0.8911, 0.8793], ["B", 0.4963, 0.2424, 0.3011], ["Ca", 0.5125, 0.5371, 0.2996], ["O", 0.848, 0.2392, 0.4532], ["H", 0.023, 0.4269, 0.2555], ["H", 0.3954, 0.6591, 0.2204], ["H", 0.9231, 0.3433, 0.2125], ["H", 0.5489, 0.908, 0.2349], ["H", 0.3158, 0.7498, 0.8905], ["H", 0.9139, 0.8452, 0.9114], ["H", 0.0765, 0.5664, 0.8504], ["H", 0.5507, 0.5185, 0.8742]]}, "definitions": "The barrier for holes is the channel's valence edge less the insulator's, and that for electrons is the insulator's conduction edge less the channel's. By our own rule, the glass's valence edge passes over one filled level for every 20 anions, which in oxides usually puts it 0.2 to 0.7 eV under the highest, and with nitrogen can put it further. Its conduction edge passes over up to as many empty levels that are spread over fewer than ten atoms.", "run_times": ["r²SCAN and HSE06 on the channel in our DFT code, 2 runs (3 to 12 atoms): 24 to 45 s each on 16 vCPUs (AMD EPYC, Intel Xeon).", "melt, quench and vibrations of the glass with PET-MAD, 6 runs (126 atoms): 2,785 to 2,914 s each on 4 vCPUs (AMD EPYC).", "r²SCAN relaxation of the glass in our DFT code, 6 runs (126 atoms): 351 to 1,269 s each on 16 vCPUs (AMD EPYC).", "levels of the glass in our DFT code, once with HSE06 and twice with dielectric-dependent PBE0, 6 runs (126 atoms): 346 to 601 s each on 16 vCPUs (AMD EPYC, Intel Xeon).", "melt and quench of the film with PET-MAD, 16 runs (156 atoms): 1,121 to 3,226 s each on 4 vCPUs (AMD EPYC, Intel Xeon).", "relaxation of the sheet on the film with PET-MAD and D3, 16 runs (192 atoms): 488 to 885 s each on 4 vCPUs (AMD EPYC).", "r²SCAN+rVV10 relaxation of the stack in our DFT code, 16 runs (192 atoms): 88 to 141 s each on 16 vCPUs (AMD EPYC)."]}